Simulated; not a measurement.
{"formula": "HfZr2NiPt2Al3", "space_group": "Amm2", "property": "relaxed structure and formation energy", "method": {"name": "r²SCAN", "program": "dft", "known_error": "On alloys and other crystals with few anions or none in our tests, it missed measured formation enthalpies by 0.05 eV per atom and volumes by 1.5% on average. Its competing phases and elements may have used any of our builds. Put on one zero, their energies agreed within 0.13 meV per atom in nine of ten, but about one magnetic run in fifty ended in another state."}, "notes": ["A learned potential took the relaxation's first steps, and DFT finished it. No distortion of lower symmetry was looked for, except any that an order of spins or orbitals brings, so the crystal may be unstable against one.", "The values with spin–orbit coupling rest on a further run, with no atom moved. All the others leave it out.", "The hull is built from a list of measured and predicted phases of these elements, in the same method. Most of those were relaxed by a learned potential and then loosely by DFT, which in a few left the potential's cell as it was.", "In our tests the cohesive energies of 22 transition metals missed by 0.4 eV per atom on average, and a compound carries its elements' errors in proportion.", "The states at the Fermi level are averaged over about 0.1 eV.", "A label such as Al1 counts that element's sites, in the structure's order.", "The formation energy is relative to hcp Hf, ω-Zr (lower in r²SCAN than its usual form), ferromagnetic fcc Ni, fcc Pt and fcc Al.", "Our list of phases has no other structure of this formula, so none was compared."], "structure": {"cell": {"a": 3.549, "b": 12.194, "c": 7.073}, "sites": [["Hf", "2a", 0, 0, 0], ["Zr", "4d", 0, 0.1996, 0.4027], ["Ni", "2a", 0, 0, 0.6044], ["Pt", "4e", 0.5, 0.1651, 0.1012], ["Al", "2b", 0.5, 0, 0.3594], ["Al", "4e", 0.5, 0.1216, 0.7242]], "relaxed_in": "r²SCAN", "before_relaxation": {"source": "a calculated one from the Open Quantum Materials Database", "space_group": "Amm2", "cell": {"a": 3.554, "b": 12.262, "c": 7.112}, "sites": [["Hf", "2a", 0, 0, 0], ["Zr", "4d", 0, 0.1989, 0.4034], ["Ni", "2a", 0, 0, 0.6049], ["Pt", "4e", 0.5, 0.1643, 0.1008], ["Al", "2b", 0.5, 0, 0.3584], ["Al", "4e", 0.5, 0.1225, 0.7248]]}}, "values": {"formation_energy_eV_per_atom": -0.98, "energy_above_hull_meV_per_atom": 4, "cohesive_energy_eV_per_atom": 5.93, "band_gap_eV": 0.0, "states_at_fermi_level_per_eV_per_atom": 0.22, "unenhanced_sommerfeld_coefficient_mJ_per_K2_per_mol_of_atoms": 0.52, "density_g_per_cm3": 9.66, "volume_Å3_per_atom": 17.01, "magnetic_order": "none", "formation_energy_with_spin_orbit_eV_per_atom": -0.983, "band_gap_with_spin_orbit_eV": 0.0, "states_at_fermi_level_with_spin_orbit_per_eV_per_atom": 0.23, "dimensions_of_bonding": 3, "is_polar": true, "nearest_neighbours_Å": {"Ni–Al": 2.46, "Pt–Al": 2.72, "Hf–Pt": 2.78, "Zr–Pt": 2.8}, "neighbours": {"Hf": "4 Pt at 2.78 Å, 1 Ni at 2.80 Å, 6 Al (4 at 3.03 and 2 at 3.10 Å) and 2 Hf at 3.55 Å", "Zr": "4 Pt (2 at 2.80 and 2 at 2.81 Å), 1 Ni at 2.82 Å, 6 Al (2 at 3.03, 2 at 3.04 and 2 at 3.08 Å) and 2 Zr at 3.55 Å", "Ni": "6 Al (4 at 2.46 and 2 at 2.48 Å), 1 Hf at 2.80 Å and 2 Zr at 2.82 Å", "Pt": "3 Al (2 at 2.72 and 1 at 2.74 Å), 2 Hf at 2.78 Å and 4 Zr (2 at 2.80 and 2 at 2.81 Å)", "Al1": "2 Ni at 2.48 Å, 2 Pt at 2.72 Å, 2 Al at 2.98 Å, 4 Zr at 3.03 Å and 2 Hf at 3.10 Å", "Al2": "2 Ni at 2.46 Å (92° apart), 2 Pt at 2.72 and 2.74 Å, 2 Al at 2.96 and 2.98 Å, 2 Hf at 3.03 Å and 4 Zr (2 at 3.04 and 2 at 3.08 Å)"}, "shortest_distances_of_other_pairs_Å": {"Ni–Ni": 3.55, "Pt–Pt": 3.55, "Hf–Zr": 3.73}, "lowest_mixture_of_other_formulas": [{"formula": "ZrPtAl", "space_group": "P-62c", "share_of_atoms": 0.667, "formation_energy_eV_per_atom": -1.139, "structure_is_from": "the Materials Project"}, {"formula": "HfNiAl", "space_group": "P-62m", "share_of_atoms": 0.333, "formation_energy_eV_per_atom": -0.674, "structure_is_from": "the Materials Project"}], "energy_above_that_mixture_meV_per_atom": 4}, "notes_on_the_results": {"notes": ["No lower state came from starting with parallel spins."]}, "run_times": {"relaxation_and_ground_state": ["The learned potential PET-OMat, first guess at the structure, which DFT may not use (9 atoms): 9 s on 4 vCPUs (AMD EPYC).", "r²SCAN single point, 5 runs (9 atoms): from 13 s (224 k-points, light settings) to 30 s (576 k-points) on 4 vCPUs (AMD EPYC), summing to 1.9 min.", "r²SCAN relaxation (9 atoms, 256 k-points, 5 steps): 12 s on 16 vCPUs (AMD EPYC).", "r²SCAN single point with band energies (9 atoms, 324 k-points, bands at 228 k-points): 17 s on 16 vCPUs (AMD EPYC).", "r²SCAN single point with density of states (9 atoms, 128 k-points, 1,024-point k-mesh for the density of states): 14 s on 16 vCPUs (AMD EPYC).", "r²SCAN+SOC single point with density of states (9 atoms, 128 k-points, 1,024-point k-mesh for the density of states): 36 s on 16 vCPUs (AMD EPYC).", "Together these used 29 vCPU-minutes."]}}